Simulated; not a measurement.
{"material": "amorphous SiO₂/largely crystalline HfO₂ with an oxide layer of 75% Ge and 25% Ca", "family": "dipole layers between amorphous silica and largely crystalline hafnia", "design": {"dopant": "Ge", "codopant": "Ca", "share": 25}, "added_cations_1e14_per_cm2": {"Ca": 1.81, "Ge": 5.44}, "method": "Learned potentials made this structure. NEP89 quenched the two films, and PET-MAD relaxed them, and then, with every mass set to 25 u, melted the middle of the stack at 5000 K, held it at 3200 K for 4.5 ps, cooled it to 1400 K in 9 ps and then to 100 K, and relaxed it. r²SCAN at 500 eV (PAW, Γ point, dipole correction) then relaxed it for up to 12 steps, towards 0.12 eV/Å. Atoms tagged 0 stayed where the potentials put them, and those tagged 2 moved as one body. The undoped stacks' and crystalline oxides' values were calculated beforehand in the DFT code, with the same PAW files. A threshold shift is the vacuum step of a blank, which is the same stack with a layer of HfO₂, less this stack's.", "check_against_measurements": "This method missed its check: for six elements, differences between mean shifts were 0.32 V off, where 0.25 was allowed and predicting no change gives 0.44. That supports a large change's direction, and not its size. The other quantities are unchecked. No measured shift was compared for Ca. No measured shift was compared for Ge.", "limits": "There is no silicon channel, gate metal or fixed charge, and the layer was put at the interface by hand. The potentials have no explicit long-range electrostatics. PET-MAD's energies favour large dipoles more than r²SCAN's do, so it probably exaggerates differences between layers. The slab's free faces can set its gap. The melt's height is fixed by an assumed volume for each oxide, which the added thickness mostly repeats.", "note": "This is one small glass. Its step scatters from glass to glass by 0.6 to 1.2 V, depending on the layer, so only the mean of many is a prediction. A state's shares are as the DFT code divides it among the atoms, and another division would give other shares.", "zero_of_the_shifts": "The blank only adds HfO₂ to HfO₂, which should shift nothing, yet its vacuum step lies 0.26 ± 0.05 V from that of the stack with no layer, for an unknown cause. So the zero of these shifts is unsure by about that much, and those from the blank were mostly more negative than the measured ones. This layer's mean shift is negative from the blank and positive from the stack with no layer, so the calculation doesn't show which way it moves a threshold.", "threshold_shift_of_all_cells_V": {"mean": -0.26, "standard_error": 0.087, "cells": 128, "mean_from_the_stack_with_no_layer": 0.005}, "r2SCAN": {"vacuum_step_hafnia_less_silica_eV": -1.155, "slab_gap_eV": 3.823, "highest_filled_state_shares": {"O": 0.95, "Si": 0.0, "Hf": 0.05, "Ge": 0.0, "Ca": 0.0}, "lowest_empty_state_shares": {"O": 0.59, "Si": 0.02, "Hf": 0.17, "Ge": 0.19, "Ca": 0.02}, "threshold_shift_V": -0.122, "largest_force_left_eV_per_angstrom": 0.055, "dopants": {"Ca": {"effective_coordination_number": 4.26, "oxygen_bond_angstrom": 2.323, "share_of_its_oxygens_on_Si": 0.44, "share_of_its_oxygens_on_Hf": 0.56}, "Ge": {"effective_coordination_number": 4.2, "oxygen_bond_angstrom": 1.783, "share_of_its_oxygens_on_Si": 0.4, "share_of_its_oxygens_on_Hf": 0.6}}, "Si_O_Si_bridges": 41, "oxygens_on_one_Si": 14, "O_O_bonds": 0}, "structure_from_the_learned_potentials": {"cell_angstrom": [10.5, 10.5, 29.0], "elements": "O O O O O O Si O Si Si Si O O O O O Si Si Si O O O O O O Si Si Si O O O Si O O O O Si O O O O Si O O O O Si Si O O Si Si O O Si O O O O O Si Si Si Si O O O Si O O O Si O O Hf O O Hf Hf Hf O O O Hf O O O O Hf O O O Hf O O Hf O O O O Hf O Hf O O Hf O O O O O O Hf Hf Hf O Hf Hf O O O Hf Hf O Hf O O O Hf O Hf O O O O O O O O Hf Hf O O Hf O O Ge O O O Ge Ge O O O O Ge O O O Ge Ca Ge O O Ca", "tags": "0100011001001011101011011001110111101000011011110111000011000001101010102222111211211221221221212221112212222111221111111222111212112121212222111111111111111111111111", "positions_angstrom": [[2.609, 7.785, 8.238], [2.72, 9.322, 12.921], [5.663, 5.964, 8.455], [4.306, 8.141, 6.29], [8.296, 1.01, 6.127], [7.509, 8.052, 11.949], [9.272, 0.64, 12.016], [8.242, 5.737, 7.45], [5.286, 4.387, 8.389], [9.688, 3.553, 11.829], [10.488, 8.053, 6.404], [6.395, 3.799, 7.38], [0.093, 1.719, 15.674], [2.153, 3.563, 5.67], [5.286, 3.759, 9.873], [1.389, 9.845, 9.228], [0.359, 7.29, 11.893], [8.825, 5.439, 5.964], [1.286, 8.234, 9.036], [3.838, 4.085, 7.727], [5.162, 1.188, 10.307], [9.852, 4.067, 10.252], [0.274, 1.742, 5.96], [6.031, 2.909, 12.274], [5.329, 9.518, 11.956], [6.728, 1.001, 6.457], [0.624, 3.317, 6.204], [4.315, 9.2, 13.174], [7.781, 6.776, 9.742], [9.884, 10.391, 10.726], [6.477, 1.127, 8.085], [5.812, 0.208, 9.214], [9.515, 6.412, 11.714], [6.967, 9.867, 10.013], [3.466, 2.55, 11.55], [6.797, 8.0, 7.474], [0.634, 3.523, 9.362], [1.538, 8.068, 5.886], [9.853, 0.628, 8.155], [2.889, 5.972, 6.215], [6.051, 10.086, 6.033], [3.649, 0.851, 15.081], [0.865, 1.939, 9.744], [4.785, 4.361, 5.31], [4.431, 2.201, 15.38], [0.746, 3.522, 12.415], [0.787, 0.816, 14.51], [0.253, 0.465, 9.472], [9.567, 6.902, 5.666], [6.946, 5.522, 11.979], [6.893, 9.464, 11.566], [7.928, 6.62, 11.342], [9.976, 4.324, 5.634], [4.895, 9.647, 8.355], [7.15, 6.618, 8.268], [6.222, 2.207, 5.473], [1.483, 6.773, 13.018], [1.075, 7.511, 10.464], [7.487, 4.775, 5.201], [0.604, 3.731, 7.759], [3.409, 4.463, 6.193], [5.507, 8.925, 7.036], [6.265, 3.812, 5.759], [5.009, 2.644, 11.023], [4.737, 10.431, 14.202], [0.049, 7.833, 8.056], [8.977, 2.125, 11.524], [2.859, 7.511, 6.655], [8.746, 4.068, 13.084], [9.984, 9.557, 6.055], [7.825, 10.49, 12.5], [9.77, 0.587, 6.548], [8.879, 3.638, 21.785], [1.886, 8.889, 21.792], [7.13, 10.302, 22.27], [3.63, 1.243, 23.799], [2.296, 3.235, 17.622], [1.928, 0.761, 19.643], [2.051, 3.922, 19.59], [5.381, 2.39, 23.373], [3.501, 8.273, 18.197], [5.325, 5.025, 14.179], [3.635, 8.934, 23.75], [9.831, 0.564, 17.165], [1.916, 4.309, 9.975], [1.882, 6.167, 21.982], [7.132, 6.493, 23.794], [9.477, 7.26, 19.447], [7.131, 5.052, 22.269], [1.882, 3.639, 21.788], [0.077, 4.779, 20.079], [5.384, 3.636, 21.786], [3.631, 10.302, 22.273], [3.358, 4.985, 15.729], [8.881, 8.887, 21.788], [3.572, 6.108, 13.973], [0.133, 6.493, 23.796], [5.38, 0.915, 21.984], [7.132, 1.244, 23.795], [7.066, 2.415, 19.863], [10.179, 5.831, 18.262], [7.028, 3.562, 14.948], [8.88, 2.39, 23.37], [3.633, 3.684, 23.744], [1.737, 5.644, 18.25], [1.884, 7.638, 23.374], [1.882, 0.916, 21.984], [0.131, 1.244, 23.797], [3.633, 6.491, 23.795], [0.633, 2.32, 19.736], [10.274, 0.81, 13.269], [3.785, 4.849, 20.122], [0.131, 10.304, 22.273], [3.632, 5.052, 22.268], [8.986, 9.104, 19.769], [0.792, 9.76, 15.105], [5.293, 3.511, 19.579], [5.298, 3.839, 16.0], [7.029, 4.968, 19.942], [1.186, 10.421, 17.89], [6.438, 7.596, 19.104], [5.382, 7.639, 23.37], [1.882, 2.39, 23.372], [0.131, 8.935, 23.748], [5.025, 9.016, 19.303], [3.578, 10.202, 20.162], [5.641, 10.159, 17.861], [8.881, 0.914, 21.982], [2.17, 8.824, 16.916], [5.38, 8.887, 21.785], [6.933, 1.067, 18.29], [8.199, 6.401, 17.28], [5.382, 6.164, 21.98], [0.124, 7.597, 16.948], [7.129, 8.935, 23.745], [0.346, 4.958, 16.136], [7.132, 3.686, 23.746], [7.164, 10.092, 20.033], [0.128, 3.686, 23.743], [0.131, 5.054, 22.27], [8.882, 7.639, 23.373], [8.882, 6.166, 21.982], [0.166, 10.12, 20.211], [9.139, 3.078, 19.759], [0.028, 8.651, 12.754], [8.198, 8.495, 15.175], [2.318, 3.862, 11.622], [8.808, 9.361, 17.698], [2.3, 1.273, 14.232], [4.671, 7.728, 13.695], [1.939, 4.667, 16.727], [6.858, 6.047, 18.533], [5.647, 5.078, 17.703], [9.035, 1.25, 18.785], [3.275, 5.074, 12.365], [5.661, 2.578, 17.742], [8.923, 7.945, 16.587], [3.24, 10.341, 16.246], [7.966, 1.098, 16.456], [2.377, 7.67, 15.189], [6.785, 4.232, 13.218], [7.021, 10.312, 14.865], [1.439, 8.478, 13.863], [9.11, 4.046, 18.048], [3.404, 2.312, 19.727], [9.198, 3.595, 15.542]]}, "structure_after_r2SCAN": {"cell_angstrom": [10.5, 10.5, 29.0], "elements": "O O O O O O Si O Si Si Si O O O O O Si Si Si O O O O O O Si Si Si O O O Si O O O O Si O O O O Si O O O O Si Si O O Si Si O O Si O O O O O Si Si Si Si O O O Si O O O Si O O Hf O O Hf Hf Hf O O O Hf O O O O Hf O O O Hf O O Hf O O O O Hf O Hf O O Hf O O O O O O Hf Hf Hf O Hf Hf O O O Hf Hf O Hf O O O Hf O Hf O O O O O O O O Hf Hf O O Hf O O Ge O O O Ge Ge O O O O Ge O O O Ge Ca Ge O O Ca", "tags": "0100011001001011101011011001110111101000011011110111000011000001101010102222111211211221221221212221112212222111221111111222111212112121212222111111111111111111111111", "positions_angstrom": [[2.609, 7.785, 8.238], [2.763, 9.318, 12.801], [5.663, 5.964, 8.455], [4.306, 8.141, 6.29], [8.296, 1.01, 6.127], [7.603, 8.055, 11.924], [9.256, 0.651, 11.956], [8.242, 5.737, 7.45], [5.286, 4.387, 8.389], [9.707, 3.546, 11.785], [10.488, 8.053, 6.404], [6.395, 3.799, 7.38], [0.22, 1.825, 15.493], [2.153, 3.563, 5.67], [5.296, 3.743, 9.86], [1.404, 9.851, 9.214], [0.401, 7.261, 11.872], [8.825, 5.439, 5.964], [1.288, 8.241, 9.027], [3.838, 4.085, 7.727], [5.231, 1.16, 10.326], [9.867, 4.071, 10.219], [0.274, 1.742, 5.96], [6.041, 2.915, 12.255], [5.361, 9.421, 11.785], [6.728, 1.001, 6.457], [0.624, 3.317, 6.204], [4.363, 9.202, 13.03], [7.82, 6.8, 9.714], [9.872, 10.378, 10.688], [6.477, 1.127, 8.085], [5.845, 0.186, 9.21], [9.563, 6.378, 11.69], [7.042, 9.845, 9.945], [3.477, 2.5, 11.49], [6.797, 8.0, 7.474], [0.653, 3.517, 9.352], [1.538, 8.068, 5.886], [9.853, 0.628, 8.155], [2.889, 5.972, 6.215], [6.051, 10.086, 6.033], [3.734, 0.898, 14.878], [0.876, 1.934, 9.743], [4.785, 4.361, 5.31], [4.519, 2.231, 15.228], [0.763, 3.494, 12.377], [0.873, 0.879, 14.347], [0.264, 0.464, 9.458], [9.567, 6.902, 5.666], [6.985, 5.515, 11.888], [6.948, 9.435, 11.498], [7.985, 6.62, 11.305], [9.976, 4.324, 5.634], [4.895, 9.647, 8.355], [7.15, 6.618, 8.268], [6.222, 2.207, 5.473], [1.564, 6.76, 12.956], [1.098, 7.508, 10.443], [7.487, 4.775, 5.201], [0.604, 3.731, 7.759], [3.409, 4.463, 6.193], [5.507, 8.925, 7.036], [6.265, 3.812, 5.759], [5.032, 2.624, 11.006], [4.804, 10.488, 13.976], [0.049, 7.833, 8.056], [8.959, 2.136, 11.469], [2.859, 7.511, 6.655], [8.769, 4.078, 13.024], [9.984, 9.557, 6.055], [7.815, 10.501, 12.448], [9.77, 0.587, 6.548], [9.046, 3.792, 21.595], [2.053, 9.042, 21.602], [7.296, 10.456, 22.081], [3.796, 1.396, 23.609], [2.312, 3.274, 17.465], [2.086, 0.897, 19.455], [2.194, 4.06, 19.424], [5.548, 2.543, 23.183], [3.661, 8.397, 18.045], [5.398, 5.093, 14.083], [3.801, 9.088, 23.56], [9.99, 0.662, 16.984], [1.936, 4.302, 9.957], [2.049, 6.321, 21.793], [7.299, 6.647, 23.605], [9.602, 7.392, 19.26], [7.298, 5.206, 22.079], [2.048, 3.793, 21.598], [0.222, 4.916, 19.899], [5.551, 3.79, 21.596], [3.797, 10.455, 22.084], [3.436, 5.001, 15.597], [9.048, 9.04, 21.599], [3.624, 6.141, 13.872], [0.299, 6.647, 23.607], [5.546, 1.069, 21.795], [7.298, 1.398, 23.605], [7.232, 2.552, 19.681], [10.294, 5.94, 18.095], [7.067, 3.604, 14.869], [9.047, 2.544, 23.18], [3.799, 3.838, 23.554], [1.857, 5.735, 18.042], [2.05, 7.792, 23.185], [2.048, 1.07, 21.794], [0.297, 1.398, 23.607], [3.8, 6.645, 23.605], [0.786, 2.441, 19.622], [10.318, 0.814, 13.152], [3.932, 4.99, 19.931], [0.298, 10.457, 22.083], [3.798, 5.206, 22.079], [9.148, 9.238, 19.591], [0.883, 9.842, 14.994], [5.436, 3.638, 19.417], [5.349, 3.882, 15.892], [7.196, 5.12, 19.781], [1.34, 10.536, 17.72], [6.544, 7.712, 18.882], [5.549, 7.793, 23.181], [2.048, 2.543, 23.183], [0.297, 9.088, 23.558], [5.195, 9.17, 19.105], [3.76, 10.367, 19.965], [5.84, 10.259, 17.616], [9.048, 1.067, 21.792], [2.292, 8.899, 16.797], [5.546, 9.041, 21.596], [7.098, 1.191, 18.121], [8.312, 6.488, 17.114], [5.549, 6.318, 21.79], [0.231, 7.684, 16.772], [7.295, 9.089, 23.555], [0.418, 5.047, 15.936], [7.298, 3.84, 23.557], [7.306, 10.224, 19.83], [0.295, 3.84, 23.554], [0.298, 5.208, 22.08], [9.049, 7.793, 23.184], [9.049, 6.32, 21.793], [0.328, 10.241, 20.022], [9.3, 3.177, 19.601], [0.065, 8.616, 12.737], [8.25, 8.576, 15.034], [2.343, 3.818, 11.59], [8.958, 9.471, 17.513], [2.385, 1.321, 14.035], [4.728, 7.764, 13.626], [1.985, 4.705, 16.552], [6.976, 6.153, 18.358], [5.761, 5.139, 17.579], [9.208, 1.349, 18.612], [3.317, 5.011, 12.33], [5.753, 2.644, 17.601], [9.03, 8.036, 16.417], [3.362, 10.367, 16.038], [8.117, 1.233, 16.297], [2.458, 7.704, 15.102], [6.814, 4.257, 13.146], [6.998, 10.367, 14.88], [1.508, 8.5, 13.789], [9.245, 4.143, 17.89], [3.558, 2.466, 19.541], [9.245, 3.664, 15.427]]}, "run_times": ["melt and quench of 2 cells with the learned potential PET-MAD, 64 runs (166 atoms): 2,285 to 4,811 s each on 4 vCPUs (AMD EPYC, Intel Xeon).", "r²SCAN relaxation, 128 runs (166 atoms): 95 to 694 s each on 16 vCPUs (AMD EPYC, Intel Xeon).", "HSE06 single point, 4 runs (166 atoms): 393 to 558 s each on 16 vCPUs (AMD EPYC)."]}